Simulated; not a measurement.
{"formula": "CdSbO2Cl", "space_group": "P2_1/m", "property": "orbital make-up of the electronic states", "method": {"name": "r²SCAN, with Löwdin's projections of the states", "program": "our DFT code", "known_error": "In our tests on 61 crystals, our DFT code and VASP agreed within 0.05 eV on a centre and 1 point on a share nine times in ten, but another choice of orbitals often changes a share by 10 to 60% of itself, and typically moves a centre by 0.1 eV, or by 0.3 for an early metal's d and 0.7 for a metal's p."}, "notes": ["Our DFT code projects the states on free atoms' orbitals, made orthogonal by Löwdin's method, and our own script averages over energy, so counts and shares are approximate.", "A shell's centre is the mean energy of the middle 80% of its filled states, over all its element's atoms, and its marks are the means around their 10% and 90% points. Its count includes its share of the bonds, so a formally empty shell has one too.", "What a shell has below the lowest energy that is counted, as in the 2s bands of N, O and F, is left out, so its count can be short.", "In our tests against measurement (in arXiv:1505.05245 and arXiv:2007.11150), r²SCAN put the d states of Zn and Cd 1.6 to 3.2 eV too high.", "Energies are from the valence-band top, and states are counted down to −12 eV, or −17 for Cd 4d and Sb 5s. A shell may have gaps between its marks, so its centre is a mean and needn't be a level. Weight in a distant band can pull a mark far out, and the centre too.", "The shares of the highest filled and the lowest empty state are means over any states that are degenerate with them. Those within 0.3 eV can differ, since a flatter band nearby can outweigh that state.", "These states are calculated without spin–orbit coupling, which would split Sb 5p.", "The remaining notes are on the crystal's structure and ground state.", "The gap in r²SCAN is typically 20 to 30% too narrow, by our tests."], "caution": "Some of these results are doubtful; see the notes after them.", "values": {"filled_shells": {"Cd 4d": {"electrons_per_atom": 10.0, "centre_eV": -7.25, "lower_mark_eV": -7.6, "upper_mark_eV": -6.2}, "Sb 5s": {"electrons_per_atom": 1.6, "centre_eV": -6.12, "lower_mark_eV": -9.3, "upper_mark_eV": -0.6}, "Sb 5p": {"electrons_per_atom": 1.5, "centre_eV": -3.42, "lower_mark_eV": -6.0, "upper_mark_eV": -0.6}, "O 2p": {"electrons_per_atom": 5.1, "centre_eV": -3.23, "lower_mark_eV": -7.0, "upper_mark_eV": -1.2}, "Cl 3p": {"electrons_per_atom": 5.7, "centre_eV": -2.58, "lower_mark_eV": -4.5, "upper_mark_eV": -1.3}}, "shares_within_0.3_eV_of_the_valence_band_top_percent": {"O 2p": 40, "Sb 5s": 21, "Sb 5p": 21, "Cl 3p": 13, "Cd 4d": 1, "the rest": 4}, "shares_within_0.3_eV_of_the_conduction_band_bottom_percent": {"Sb 5p": 22, "O 2p": 12, "Cl 3p": 5, "Sb 5s": 1, "the rest": 59}, "shares_of_the_highest_filled_state_percent": {"O 2p": 41, "Sb 5s": 23, "Sb 5p": 20, "Cl 3p": 11, "the rest": 4}, "shares_of_the_lowest_empty_state_percent": {"Sb 5p": 21, "O 2p": 17, "Sb 5s": 3, "Cl 3p": 2, "the rest": 57}}, "structure": {"cell": {"a": 6.164, "b": 3.975, "c": 7.629, "beta": 103.84}, "sites": [["Cd", "2e", 0.1863, 0.25, 0.4311], ["Sb", "2e", 0.1722, 0.25, 0.9084], ["O", "2e", 0.9599, 0.25, 0.084], ["O", "2e", 0.9859, 0.25, 0.6564], ["Cl", "2e", 0.5547, 0.25, 0.3276]], "relaxed_in": "r²SCAN", "starting_structure": "a calculated one, made by putting other elements into a structure from the Materials Project or the Crystallography Open Database and relaxing it with the learned potential PET-OMat"}, "ground_state": {"method": "r²SCAN", "program": "our DFT code", "energy_above_hull_meV_per_atom": 0, "magnetic_order": "none"}, "notes_on_the_results": {"notes": ["The rest of the states lies in shells that aren't named, such as most elements' outer s, or in no orbital, as between the atoms. At the conduction-band bottom it is so large that the named shells are a poor description. Most metals' empty p shells aren't projected on, so their neighbours' counts and shares take in part of that weight."]}, "run_times": {"this_property": ["Our DFT code, r²SCAN single point with density of states (10 atoms, 140 k-points, 1,120-point k-mesh for the density of states): 22 s on 16 vCPUs (Intel Xeon)."]}}